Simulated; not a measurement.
{"formula": "MgAu3", "space_group": "I4/mmm", "property": "orbital make-up of the electronic states", "method": {"name": "r²SCAN, with Löwdin's projections of the states", "program": "our DFT code", "known_error": "In our tests on 61 crystals, our DFT code and VASP agreed within 0.05 eV on a centre and 1 point on a share nine times in ten, but another choice of orbitals often changes a share by 10 to 60% of itself, and typically moves a centre by 0.1 eV, or by 0.3 for an early metal's d and 0.7 for a metal's p."}, "notes": ["Our DFT code projects the states on free atoms' orbitals, made orthogonal by Löwdin's method, and our own script averages over energy, so counts and shares are approximate.", "A shell's centre is the mean energy of the middle 80% of its filled states, over all its element's atoms, and its marks are the means around their 10% and 90% points. Its count includes its share of the bonds, so a formally empty shell has one too.", "Energies are from the Fermi level, and states are counted down to −12 eV. A shell may have gaps between its marks, so its centre is a mean and needn't be a level. Weight in a distant band can pull a mark far out, and the centre too.", "Densities of states are of both spins, and are converged to about 5%, except beside narrow peaks and in dips. Those at the Fermi level are averaged over about 0.1 eV, so beside a steep edge they take in its tail.", "These states are calculated without spin–orbit coupling, which would split Au 5d."], "caution": "Some of these results are doubtful; see the notes after them.", "values": {"filled_shells": {"Au 5d": {"electrons_per_atom": 9.8, "centre_eV": -4.8, "lower_mark_eV": -6.5, "upper_mark_eV": -3.0}}, "states_at_the_fermi_level_per_eV_per_atom": 0.24, "mean_states_per_eV_per_atom_in_ranges_from_the_fermi_level": {"−1.5 to 0 eV": 0.26, "−0.3 to 0 eV": 0.25, "0 to 0.3 eV": 0.23, "0 to 1.5 eV": 0.26}, "shares_at_the_fermi_level_percent": {"Au 5d": 20, "the rest": 80}, "states_at_the_fermi_level_per_eV_per_atom_of_its_element": {"Au 5d": 0.064}}, "structure": {"cell": {"a": 4.09, "c": 16.51}, "sites": [["Mg", "4e", 0, 0, 0.1276], ["Au", "4c", 0, 0.5, 0], ["Au", "4d", 0, 0.5, 0.25], ["Au", "4e", 0, 0, 0.377]], "relaxed_in": "r²SCAN", "starting_structure": "a calculated one from the Open Quantum Materials Database"}, "ground_state": {"method": "r²SCAN", "program": "our DFT code", "energy_above_hull_meV_per_atom": 5, "magnetic_order": "none"}, "notes_on_the_results": {"notes": ["Within 1.5 eV of the Fermi level the density of states, per eV and atom and averaged over about 0.1 eV, is highest (0.30) at −0.60 eV. Within 1.5 eV of the Fermi level it is lowest (0.22) at +0.05 eV.", "The rest of the states lies in shells that aren't named, such as most elements' outer s, or in no orbital, as between the atoms. At the Fermi level it is so large that the named shells are a poor description. Most metals' empty p shells aren't projected on, so their neighbours' counts and shares take in part of that weight.", "The remaining notes are on the crystal's structure and ground state.", "The crystal lies 5 meV per atom above another structure of this formula, one from the Materials Project in space group Cmcm."]}, "run_times": {"this_property": ["Our DFT code, r²SCAN single point with density of states (8 atoms, 9×9×9 k-mesh, 17×17×17 k-mesh for the density of states): 42 s on 16 vCPUs (Intel Xeon)."]}}